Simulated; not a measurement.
{"formula": "CePt3Al5", "space_group": "Pnma", "property": "a calculation that gave no result", "of": {"calculation": "magnetocrystalline anisotropy", "settings": {"functional": "r2SCAN", "self-consistent": false}}, "method": {"name": "magnetocrystalline anisotropy, for the crystal as relaxed in r²SCAN", "program": "dft"}, "notes": ["The remaining notes are on the crystal's structure and ground state.", "r²SCAN leaves the 4f electron of trivalent Ce at the Fermi level, which can make an insulator a metal. A partly filled 4f shell has several states in r²SCAN, and a calculation can end in one that is up to 0.1 eV per atom above the lowest.", "r²SCAN can give a metal moments that are too large, or that the real one lacks, and can choose the wrong order."], "caution": "The crystal's structure or ground state is in some doubt; see the notes after the results.", "structure": {"cell": {"a": 20.651, "b": 4.142, "c": 7.32}, "sites": [["Ce", "4c", 0.1401, 0.25, 0.1173], ["Pt", "4c", 0.2379, 0.25, 0.6187], ["Pt", "4c", 0.4157, 0.25, 0.9214], ["Pt", "4c", 0.4279, 0.25, 0.3377], ["Al", "4c", 0.0171, 0.25, 0.3872], ["Al", "4c", 0.1173, 0.25, 0.6443], ["Al", "4c", 0.2914, 0.25, 0.9276], ["Al", "4c", 0.2996, 0.25, 0.3126], ["Al", "4c", 0.4927, 0.25, 0.6319]], "relaxed_in": "r²SCAN", "starting_structure": "a measured one from the Crystallography Open Database"}, "ground_state": {"method": "r²SCAN", "program": "dft", "energy_above_hull_meV_per_atom": 0, "magnetic_order": "antiferromagnetic", "kind_of_order_is_decided_in_this_method": false}, "notes_on_the_results": {"notes": ["The anisotropy is not settled, since the spins' response to spin–orbit coupling could not be solved.", "The remaining notes are on the crystal's structure and ground state.", "The magnetic order is undecided, since the lowest states are too close to rank with confidence."]}, "run_times": {"this_calculation": ["r²SCAN single point with force-theorem magnetic anisotropy, stopped by an error (72 atoms, 36 k-points, spin-polarised): 21 min on 16 vCPUs (AMD EPYC)."]}}